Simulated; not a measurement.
{"property": "cleavage", "host": "Ni3Ge", "host_structure": "L1₂", "plane": "(1 0 0)", "series": ["The cleavage of L1₂ Ni3Ge", "The cleavage of L1₂ crystals on (1 0 0)"], "definition": "The work of separation is the energy to part the crystal at a cut, per unit area, and so is the sum of the two new faces' energies. The rigid one moves the two sides apart with no atom relaxed, and the traction is its slope with the opening. The cut is the one with the lowest relaxed work that was found in the plane's own cell, and the lowest work also counts any wider cell that was searched. Griffith's toughness is the stress intensity at which a sharp mode-I crack on this plane releases the lowest work, by anisotropic elasticity in plane strain. It is given as a range over the directions of the crack's front. It leaves out lattice trapping and plastic flow, so a ductile metal's real toughness is far higher. The z axis is the plane's normal, so a slab's upper face is (1 0 0).", "method": "r²SCAN in VASP 6.6.1 (a patched build), on 20 atoms that are 17.7 Å thick, in a cell of 3.53 × 3.53 Å, with about 12.5 Å of vacuum once they're apart. The learned potential PET-MAD ranked 3 cuts of the plane's own cell, and searched the lowest for other forms, in 62 relaxations from shakes and bursts of heat. It searched 2 doubled cells likewise, for reconstructions and stepped cuts, in 234 more. r²SCAN then relaxed the starts that are listed, and every value and structure here is DFT's. No atom was added or removed, and a reconstruction of a longer period would be missed. Proposed forms in which a layer peels off were left out, since in a metastable crystal they begin another phase. So were clean faces on which the search's heat or hard shakes had put an atom on another element's site, or sunk one metal below another, which takes diffusion. The slab's middle, with 4 of its atoms, was held as in the crystal. The rest was relaxed on 64 k-points, and the energy is on 196 k-points, with Methfessel–Paxton smearing of 0.2 eV and, where its faces differ, a dipole correction. A relaxation had that only if the slab has a gap and its two vacuum levels differ by over 1 eV. The closed cell has the same points in the plane, and its cut was opened by lengthening its third vector, with fewer points along that as it opens, which can move the curve's tail by up to 3% of the work. All values are from plane waves to 600 eV and the PAW datasets Ni_sv_GW and Ge_d_GW. Stresses were corrected for the basis's Pulay stress. Moments, parallel on each face, were tried on any d elements among the atoms that lose bonds. A magnetic state is given if it's over 4 meV lower, so where moments are just setting in, a traction can be too high by a few per cent of the peak. PBEsol, RPBE and r²SCAN+rVV10 repeated the key energies, and the traction at r²SCAN's peak, as single points on its structures, strained to their own lattices, but for r²SCAN+rVV10, which is on r²SCAN's. The other functionals had the starting moments of r²SCAN's magnetic states, and tried no others. Bader's charges are from critic2. Neighbours are listed out to 3.05 Å, or to 1.22 times the nearest one's distance if that is more, and gaps are those on the k-mesh. There is no spin–orbit coupling, zero-point motion or temperature.", "known_errors": "The main method missed its check against published measurements, most of them taken from abstracts or at second hand: Griffith's toughness was off by 64% (1.3 MPa√m) at the median of 12 measured planes of metallic crystals, and too low in 9, as plastic flow adds to the real one, and the order was right in 60% of the pairs whose measurements differ by over 30%. The plane of lowest toughness was one that is seen to cleave most readily in 36 of 47 crystals. In a sample of planes, a finer k-mesh or a thicker slab moved the work by under 1%, but by 3% where a face reconstructs deeply. Single points in a second code, our DFT code, on the same structures gave most works within 2%, and all within about 4%. With dispersion a slab still attracts its images: twice the vacuum raised such functionals' works by up to 0.013 J/m², which is 3% of a layered crystal's. A harder search of the wider cells was then added wherever a wider form competes, except in metallic elements, but such a plane may have a still lower one. The traction is that of the cut of the lowest rigid work, and on the learned potential another cut's peak is over 10% lower in 4% of planes.", "doubts": ["Some of these results are doubtful; see the notes after them."], "rigid_work_of_separation_J_per_m2": {"r2SCAN": 4.75, "PBEsol": 5.07, "RPBE": 3.77, "r2SCAN+rVV10": 5.43}, "relaxed_work_of_separation_J_per_m2": {"r2SCAN": 4.68, "PBEsol": 4.99, "RPBE": 3.71, "r2SCAN+rVV10": 5.34}, "agreement_on_the_lowest_work": "The methods span 1.63 J/m², or 35% of their mean size.", "peak_traction_GPa": {"r2SCAN": 32.8, "PBEsol": 33.6, "RPBE": 26.7, "r2SCAN+rVV10": 35.0}, "agreement_on_the_traction": "The methods span 8.3 GPa, or 26% of their mean size.", "opening_at_the_peak_r2SCAN_ang": 0.53, "Griffith_toughness_r2SCAN_MPa_sqrt_m": [1.11, 1.13], "stiffness_along_the_normal_r2SCAN_GPa": 308, "cut": {"bonds_broken_in_the_cell": "4 Ni–Ni of 2.50 Å, 4 Ni–Ge of 2.50 Å", "outermost_atoms": "2 Ni on the upper face and 1 Ni + 1 Ge on the lower", "gap_between_its_atomic_planes_ang": 1.77, "bonds_broken_per_nm2": 64.1, "rigid_work_per_broken_bond_r2SCAN_eV": 0.46}, "perfect_crystal_r2SCAN": {"space_group": "Pm-3m (221)", "conventional_cell_to_which_the_indices_refer": {"a_ang": 3.532}, "atoms": [{"element": "Ni", "neighbours_ang": "8 Ni at 2.497, 4 Ge at 2.497", "bader_charge_e": -0.08}, {"element": "Ge", "neighbours_ang": "12 Ni at 2.497", "bader_charge_e": 0.26}]}, "rigid_opening_r2SCAN": {"columns": ["opening_ang", "energy_J_per_m2", "traction_GPa", "largest_moment_muB"], "rows": ["0 | 0.0 | 0.06 | –", "0.15 | 0.144 | 17.5 | –", "0.3 | 0.492 | 27.8 | –", "0.45 | 0.938 | 32.5 | 0.16", "0.53 | 1.197 | 32.8 | 0.18", "0.6 | 1.427 | 32.7 | 0.19", "0.8 | 2.056 | 30.4 | 0.24", "1.05 | 2.743 | 24.7 | 0.35", "1.4 | 3.468 | 16.7 | 0.5", "1.9 | 4.094 | 8.67 | 0.55", "2.6 | 4.51 | 3.48 | 0.55", "3.6 | 4.688 | 0.59 | 0.55", "apart | 4.751 | – | 0.55"]}, "starts_on_the_coarser_mesh_r2SCAN": [{"start": "the rigid cut", "work_J_per_m2": 4.8}, {"start": "a trial of moments", "work_J_per_m2": 4.68, "ended": "as the one given"}, {"start": "a shake of the best", "work_J_per_m2": 4.68}], "relaxed_slab_r2SCAN": {"work_function_eV": {"upper_face": 4.91, "lower_face": 4.42}, "moment_muB_per_cell": 1.48, "outermost_atoms_of_the_upper_face": [{"element": "Ni", "depth_ang": 0.0, "moved_outwards_ang": -0.11, "moved_sideways_ang": 0.0, "neighbours_ang": "2 Ge at 2.417, 2 Ni at 2.439, 4 Ni at 2.497", "bader_charge_e": -0.07, "moment_muB": 0.41}, {"element": "Ge", "depth_ang": 1.65, "moved_outwards_ang": 0.01, "moved_sideways_ang": 0.0, "neighbours_ang": "4 Ni at 2.417, 8 Ni at 2.499", "bader_charge_e": 0.29, "moment_muB": -0.02}, {"element": "Ni", "depth_ang": 1.68, "moved_outwards_ang": -0.02, "moved_sideways_ang": 0.0, "neighbours_ang": "4 Ni at 2.439, 4 Ni at 2.479, 4 Ge at 2.497", "bader_charge_e": -0.06, "moment_muB": 0.4}], "outermost_atoms_of_the_lower_face": [{"element": "Ni", "depth_ang": 0.0, "moved_outwards_ang": -0.01, "moved_sideways_ang": 0.0, "neighbours_ang": "4 Ni at 2.484, 4 Ge at 2.498", "bader_charge_e": 0.02, "moment_muB": 0.02}, {"element": "Ge", "depth_ang": 0.04, "moved_outwards_ang": -0.05, "moved_sideways_ang": 0.0, "neighbours_ang": "4 Ni at 2.456, 4 Ni at 2.498", "bader_charge_e": 0.07, "moment_muB": 0.0}, {"element": "Ni", "depth_ang": 1.75, "moved_outwards_ang": 0.01, "moved_sideways_ang": 0.0, "neighbours_ang": "2 Ge at 2.456, 4 Ni at 2.488, 4 Ni at 2.497, 2 Ge at 2.522", "bader_charge_e": -0.08, "moment_muB": 0.01}], "structure": {"cell_ang": [[3.532, 0.0, 0.0], [0.0, 3.532, 0.0], [0.0, 0.0, 28.4]], "atoms_ang": ["Ni -1.766 -1.766 6.261", "Ge 0.000 0.000 6.302", "Ni 0.000 -1.766 8.009", "Ni -1.766 0.000 8.009", "Ni -1.766 -1.766 9.766", "Ge 0.000 0.000 9.809", "Ni 0.000 -1.766 11.546", "Ni -1.766 0.000 11.546", "Ni -1.766 -1.766 13.313", "Ge 0.000 0.000 13.313", "Ni 0.000 -1.766 15.079", "Ni -1.766 0.000 15.079", "Ni -1.766 -1.766 16.837", "Ge 0.000 0.000 16.839", "Ni 0.000 -1.766 18.611", "Ni -1.766 0.000 18.611", "Ni -1.766 -1.766 20.351", "Ge 0.000 0.000 20.383", "Ni 0.000 -1.766 22.033", "Ni -1.766 0.000 22.033"]}}, "notes_on_the_results": {"doubts": ["From either of two starts, a single point for PBEsol's value kept under half the moments of the state that it repeats, so it may be another magnetic state's.", "From either of two starts, a single point for RPBE's value kept under half the moments of the state that it repeats, so it may be another magnetic state's.", "r²SCAN gave the host's atoms at the faces moments of up to 0.55 μB, though the crystal isn't a magnet. It tends to overstate metals' magnetism."]}, "run_times": ["r²SCAN relaxation of the crystal, in VASP (4 atoms): 525 s on 16 vCPUs (Intel Xeon).", "a search of cuts and their faces on the learned potential PET-MAD (20 atoms): 181 s on 16 vCPUs (AMD EPYC).", "r²SCAN relaxation of a slab, in VASP, 2 runs (20 atoms): 2,761 to 3,785 s each on 16 vCPUs (AMD EPYC).", "r²SCAN relaxation of a slab, from a shake, in VASP (20 atoms): 11,891 s on 16 vCPUs (AMD EPYC).", "r²SCAN single point of the closed cell, in VASP (20 atoms): 1,172 s on 16 vCPUs (Intel Xeon).", "r²SCAN single point of a slab, in VASP, 2 runs (20 atoms): 5,152 to 5,869 s each on 16 vCPUs (AMD EPYC).", "r²SCAN single point of a partly opened cut, in VASP, 11 runs (20 atoms): 970 to 9,629 s each on 16 vCPUs (AMD EPYC, Intel Xeon).", "PBEsol relaxation of the crystal, in VASP (4 atoms): 107 s on 16 vCPUs (AMD EPYC).", "PBEsol single point of the closed cell, in VASP (20 atoms): 786 s on 16 vCPUs (Intel Xeon).", "PBEsol single point of a slab, in VASP, 4 runs (20 atoms): 2,229 to 2,902 s each on 16 vCPUs (AMD EPYC, Intel Xeon).", "PBEsol single point of a partly opened cut, in VASP, 2 runs (20 atoms): 1,785 to 3,029 s each on 16 vCPUs (AMD EPYC, Intel Xeon).", "RPBE relaxation of the crystal, in VASP (4 atoms): 72 s on 16 vCPUs (AMD EPYC).", "RPBE single point of the closed cell, in VASP (20 atoms): 813 s on 16 vCPUs (Intel Xeon).", "RPBE single point of a slab, in VASP, 3 runs (20 atoms): 2,435 to 2,798 s each on 16 vCPUs (AMD EPYC, Intel Xeon).", "RPBE single point of a partly opened cut, in VASP, 2 runs (20 atoms): 1,912 to 4,578 s each on 16 vCPUs (AMD EPYC, Intel Xeon).", "r²SCAN+rVV10 single point of the closed cell, in VASP (20 atoms): 1,021 s on 16 vCPUs (AMD EPYC).", "r²SCAN+rVV10 single point of a slab, in VASP, 2 runs (20 atoms): 4,342 to 4,557 s each on 16 vCPUs (AMD EPYC).", "r²SCAN+rVV10 single point of a partly opened cut, in VASP, 2 runs (20 atoms): 5,839 to 7,732 s each on 16 vCPUs (AMD EPYC).", "a search of faces in a wider cell on the learned potential PET-MAD, 3 runs (40 atoms): 419 to 576 s each on 16 vCPUs (AMD EPYC, Intel Xeon).", "r²SCAN phonons and stiffness of the unstrained crystal, in VASP (32 atoms): 5,849 s on 32 vCPUs (AMD EPYC)."]}